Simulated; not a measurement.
{"formula": "InVO4", "space_group": "Cmcm", "property": "relaxed structure and ground state", "method": {"name": "r²SCAN0", "program": "dft", "in_general": "The crystal is relaxed with density functional theory in a plane-wave PAW code, using r²SCAN0, a hybrid of r²SCAN with a quarter of exact exchange, with spin. DFT starts from a learned potential's guess (PET-MAD or PET-OMat) where that lies near the starting structure, and from the starting structure too where the guess goes far. A few collinear magnetic orders are tried wherever a moment survives, and the relaxation keeps the starting symmetry unless such an order lowers it. All this is at 0 K, for perfectly ordered crystals, without zero-point energy, spin–orbit coupling, a Hubbard U or long-range dispersion forces. Here r²SCAN relaxes each crystal first and searches its magnetic orders. r²SCAN0 then relaxes it again on a coarser k-mesh, and its energy is corrected to the usual mesh by the change that r²SCAN shows between the two. In HSE06, where we tested it, that leaves an error of about 2 meV per atom in an insulator, and up to 20 in a metal. Where both functionals give a crystal no moments and a gap of over 0.15 eV, and r²SCAN shows that the coarser mesh displaces its structure, that is corrected in the same way."}, "values": {"volume_Å3_per_atom": 13.29, "density_g_per_cm3": 4.78, "band_gap_eV": 6.01, "least_direct_gap_eV": 6.01, "magnetic_order": "none"}, "structure": {"cell": {"a": 5.699, "b": 8.478, "c": 6.604}, "sites": [["In", "4a", 0, 0, 0], ["V", "4c", 0, 0.3592, 0.25], ["O", "8f", 0, 0.2476, 0.0476], ["O", "8g", 0.2431, 0.9737, 0.25]], "relaxed_in": "r²SCAN0", "starting_structure": "a measured one from the Crystallography Open Database", "before_relaxation": {"space_group": "Cmcm", "cell": {"a": 5.765, "b": 8.542, "c": 6.592}, "sites": [["In", "4a", 0, 0, 0], ["V", "4c", 0, 0.3626, 0.25], ["O", "8f", 0, 0.2503, 0.0434], ["O", "8g", 0.2407, 0.9787, 0.25]]}}, "measured": ["Measured at an unlisted temperature: a = 5.765 Å, b = 8.542 Å and c = 6.592 Å (Touboul and Tolédano, Acta Crystallographica B 36, 240, 1980; COD 2106117). The relaxed volume is 1.7% smaller. In the measured cell, the relaxed fractional coordinates put every atom within 0.05 Å of its measured place."], "notes_on_the_results": {"notes": ["Relaxed InVO₄: space group Cmcm, 12 atoms in the primitive cell, 13.29 Å³ per atom, 4.78 g/cm³", "Neighbours: In has 6 O (2 at 2.12 and 4 at 2.17 Å) [InO₆ octahedron, angles 80 to 100°]. V has 4 O (2 at 1.64 and 2 at 1.76 Å) [VO₄ tetrahedron]. O1 has 1 V at 1.64 Å and 1 In at 2.12 Å (V–O–In 134°). O2 has 1 V at 1.76 Å and 2 In at 2.17 Å. The shortest In–In distance is 3.30 Å and In–V 3.46 Å.", "Formation energy: −2.306 eV per atom, from tetragonal In (space group I4/mmm), bcc V (space group Im-3m) and O₂ molecules.", "Magnetism: no moments.", "r²SCAN had relaxed the crystal to 13.56 Å³ per atom.", "Band gap (r²SCAN0): 6.01 eV, direct, at the zone-boundary point k = (0, 1, 0). On this structure r²SCAN's gap is 3.79 eV, and direct. Here k is in the reciprocal axes of the conventional cell."]}, "run_times": {"this_calculation": ["r²SCAN single point, 4 runs (12 atoms): from 6 s (60 k-points, spin-polarised) to 37 s (240 k-points) on 4 vCPUs, summing to 70 s.", "r²SCAN relaxation (12 atoms, 60 k-points, 9 steps): 12 s on 4 vCPUs (AMD EPYC 9R45).", "r²SCAN0 relaxation (12 atoms, 3×3×3 k-mesh, 7 steps): 18 s on 16 vCPUs (AMD EPYC).", "r²SCAN single point with band energies, 2 runs (12 atoms, 60 k-points): 21 s (bands at 10 k-points) and 41 s (bands at 79 k-points) on 4 vCPUs (Intel Xeon).", "r²SCAN0 single point with band energies (12 atoms, 45 k-points, bands at 1 k-point): 15 s on 16 vCPUs (Intel Xeon).", "Together these used 18 vCPU-minutes."]}}